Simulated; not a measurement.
{"title": "On bare β-Ga₂O₃(010), NbCl₅ converts the oxide: one Ga atom leaves with Cl ligands, and the rest of the reagent stays", "sort": "conversion", "process": "A model of a step in thermal atomic layer etching. Materials and reagents are varied systematically, so this pair needn't be a known or workable etch.", "surface": "bare β-Ga₂O₃(010). The reacting atom is one of the top Ga atoms, chosen for its low coordination. It starts with 3 O as neighbours.", "notation": "Each energy is that of its equation's right side less the left, so it's negative where energy is released. What isn't in square brackets is a gas.", "series": [{"series": "On oxides, NbCl₅ converts the oxide: a metal atom leaves with Cl ligands, and the rest of the reagent stays", "what_changes": "the surface", "here": "bare β-Ga₂O₃(010)"}, {"series": "On bare β-Ga₂O₃(010), a reagent converts the oxide: one Ga atom leaves with Cl ligands, and the rest of the reagent stays", "what_changes": "the reagent", "here": "NbCl₅"}], "method": {"slab": "The slab was cut from the bulk crystal, with 6 planes, of which the lowest 2 are held. Its back is bare and relaxed. For this record DFT relaxed all but the 40 held atoms of the slab's 120 (Ga₄₈O₇₂), in a periodic cell of 11.59 by 12.21 Å at 104° (1.37 nm²) that is 27.5 Å high.", "dft": "Plane-wave PAW DFT in our DFT code, with a cutoff of 570 eV (around which the plane waves fade out), the Γ point alone, Gaussian smearing of 0.02 eV and a dipole correction. Each gas is one molecule in a box, at the same cutoff. Structures were converged on r²SCAN+rVV10's own forces, to 0.03 eV/Å unless a doubt says otherwise, by our optimiser, in which a learned potential only chooses the next point. Each energy is then a single point with a search for lower electronic states, magnetic ones included. The values in HSE06-D3(BJ), rev-vdW-DF2, RPBE and ωB97M-V are such single points on r²SCAN+rVV10's structures, and not those methods' own minima or saddles. RPBE has no dispersion term, so can put a state that dispersion binds, as it does a large adsorbed molecule, far too high.", "search": "Each changed surface was searched with the potential PET-MAD-S 1.6, learned from r²SCAN without spin, with D3(BJ) added, in 480 relaxations from random starts, short hot dynamics, ligands placed anew and hops of anions. Only forms in which every ligand is whole and bonded to some metal atom or the new centre, and no other metal atom has moved by over 1.6 Å, were counted. Those counts include a deeper search, from new starts and with more moves of anions, for the surface with 1 Nb in place of its Ga atom, and 2 Cl adsorbed. Molecules' shapes and spins were searched with the learned potential OrbMol-v2. DFT relaxed the lowest one or few of each, and its own lowest is given. A lower form may exist."}, "known_errors": ["This sort of step hasn't been checked against measurements on surfaces.", "A search with twice the effort and another seed led DFT to a form of one of the changed surfaces over 0.1 eV lower in 11 of 46 repeated cases (by up to 1.33 eV). Those repeats were made without any deeper search. On halides, slabs with 1.5 to 2.1 times the atoms changed 12 cases' energies by 0.076 eV on average (2.1% of their mean size), and by at most 0.22. VASP, on the same structures and where it found the same total moments, changed 26 cases' energies by 0.035 eV on average (1.3% of their mean size), and by at most 0.18. A finer k-mesh changed 24 cases' energies by 0.007 eV on average (0.2% of their mean size), and by at most 0.08.", "With two or more ligands on the atom, one search alone can miss a far lower form. ", "Molecules and crystals passed our check of the changes between like cases, against measured or tabulated enthalpies, which include the vibrations that these energies lack. r²SCAN+rVV10's mean errors, with their shares of the enthalpies' mean size, were 0.17 eV (5%) for 19 sublimations of halides, 0.10 eV (9%) for 13 gaseous dimers and adducts, 0.31 eV (33%) for 9 gas reactions that each exchange two to four F for Cl (half of it from InF₃ alone) and 0.33 eV (35%) for 4 reactions that form gaseous acetylacetonates. In the first two groups its values mostly lie above the enthalpies. On r²SCAN+rVV10's structures the four shares were 4, 8, 50 and 52% in HSE06-D3(BJ); 11, 10, 39 and 46% in rev-vdW-DF2; 43, 42, 41 and 53% in RPBE; 4, 5, 35 and 24% in ωB97M-V.", "Energies are electronic ones, extrapolated to no smearing, with no zero-point, thermal or entropy terms and no spin–orbit coupling. They hold for this slab and coverage, and the slab's size wasn't varied for this case.", "These are differences between minima. No barrier was calculated, nor any decomposition of the ligands, and each gas is the one written molecule, though some would condense or form larger ones.", "A conversion counts from the free reagent and the bare surface, so it includes the binding of all that stays. The merely adsorbed reagent may lie far lower, so a negative value doesn't show that the oxide is etched."], "values": [{"quantity": "energy of the conversion", "definition": "[the starting surface] + NbCl₅ → [the surface with 1 Nb in place of its Ga atom, and 2 Cl adsorbed] + GaCl₃", "eV": {"r²SCAN+rVV10": -4.35, "HSE06-D3(BJ)": -4.8, "rev-vdW-DF2": -4.09, "RPBE": -4.1, "ωB97M-V": -4.79}, "agreement": "The 4 methods with dispersion agree on the sign, and span 0.71 eV, or 16% of r²SCAN+rVV10's value. RPBE, without dispersion, has the same sign as r²SCAN+rVV10."}], "notes": ["In the converted surface, 1 of the surface's own O has changed site. That state's energy includes this, on which the methods can differ much."], "states": {"about": "All of these are r²SCAN+rVV10's, unless a key names another method. An atom's number is its place in the cell, and a bonded neighbour is any atom within about 1.3 times the sum of the covalent radii. A slab's gap and edges are those of the whole thin slab at its k-points, surface states and underside included, so they aren't the material's own. Where a molecule has no bound empty level, its LUMO is a state of its box. The dipole is the whole cell's, and is positive where its positive end is on top. Numbers differ from state to state. Positions are those of the reacting atom, its ligands and their bonded neighbours, or of the atoms around a vacancy, with the vacuum along +z.", "each": [{"state": "the starting surface", "formula": "Ga₄₈O₇₂", "bonded_neighbours_Å": {"Ga104": "O111 1.73, O116 1.79, O98 1.83"}, "bonds_that_tie_it_to_the_surface_Å": {"Ga104": [1.73, 1.79, 1.83]}, "bader_charges_e": {"Ga104": 1.85}, "gap_eV": {"r²SCAN+rVV10": 1.92, "HSE06-D3(BJ)": 3.11}, "band_edges_from_the_vacuum_eV": {"r²SCAN+rVV10": {"highest_filled": -6.41, "lowest_empty": -4.48}, "HSE06-D3(BJ)": {"highest_filled": -7.19, "lowest_empty": -4.08}}, "dipole_e_Å": 0.0, "positions_Å": "O98 4.44 11.78 12.22; Ga104 4.29 10.41 13.43; O111 2.68 9.92 13.80; O116 5.84 9.57 13.76"}, {"state": "NbCl₅", "formula": "NbCl₅", "bonded_neighbours_Å": {"Nb1": "Cl6 2.27, Cl4 2.27, Cl5 2.27, Cl2 2.32, Cl3 2.32"}, "bader_charges_e": {"Nb1": 2.41, "Cl6": -0.47}}, {"state": "the surface with 1 Nb in place of its Ga atom, and 2 Cl adsorbed", "formula": "Ga₄₇NbO₇₂Cl₂", "other_starts_relaxed_by_dft_lie_higher_by_eV": [0.16, 0.34, 0.44], "bonded_neighbours_Å": {"Nb120": "O110 1.81, O115 1.86, O109 1.88, O98 1.91"}, "bonds_that_tie_it_to_the_surface_Å": {"Nb120": [1.81, 1.86, 1.88, 1.91]}, "ligands'_bonds_to_metal_atoms_Å": ["Cl: Cl121–Ga107 2.12", "Cl: Cl122–Ga101 2.31, Cl122–Ga103 2.31"], "bader_charges_e": {"Nb120": 2.73, "Cl121": -0.58, "Cl122": -0.56, "sum over the ligands": -1.14}, "gap_eV": {"r²SCAN+rVV10": 1.89, "HSE06-D3(BJ)": 3.07}, "band_edges_from_the_vacuum_eV": {"r²SCAN+rVV10": {"highest_filled": -6.59, "lowest_empty": -4.69}, "HSE06-D3(BJ)": {"highest_filled": -7.39, "lowest_empty": -4.32}}, "dipole_e_Å": -0.25, "positions_Å": "O98 4.29 11.95 12.18; Ga101 0.94 12.79 13.90; Ga103 -1.42 10.62 13.74; Ga107 5.72 7.46 13.60; O109 2.66 12.86 14.56; O110 2.98 10.00 13.69; O115 5.62 11.65 14.67; Nb120 3.88 11.54 14.00; Cl121 5.58 8.65 15.34; Cl122 -0.40 11.75 15.48"}, {"state": "GaCl₃", "formula": "GaCl₃", "bonded_neighbours_Å": {"Ga1": "Cl4 2.10, Cl3 2.10, Cl2 2.10"}, "bader_charges_e": {"Ga1": 1.61, "Cl2": -0.54, "Cl3": -0.54, "Cl4": -0.54}, "homo_lumo_gap_eV": {"r²SCAN+rVV10": 5.66, "HSE06-D3(BJ)": 6.61}, "positions_Å": "Ga1 7.93 8.04 7.93; Cl2 7.78 6.52 9.37; Cl3 6.42 9.49 7.78; Cl4 9.58 8.11 6.63"}]}, "run_times": ["r²SCAN+rVV10 relaxation in our DFT code, with the learned potential PET-MAD choosing the steps, 5 runs (120 to 122 atoms): 45 to 111 s each on 16 vCPUs (AMD EPYC, Intel Xeon).", "r²SCAN+rVV10 single point in our DFT code, with a search for lower electronic states, 5 runs (120 to 122 atoms): 66 to 304 s each on 16 vCPUs (AMD EPYC, Intel Xeon).", "search for low forms with the learned potential PET-MAD and D3(BJ), 4 runs (122 atoms): 1,996 to 3,178 s each on 16 vCPUs (AMD EPYC).", "search for low forms with the learned potential PET-MAD and D3(BJ) (120 atoms): 2,287 s on 32 vCPUs (AMD EPYC).", "rev-vdW-DF2 single point in our DFT code, with a search for lower electronic states, 2 runs (120 to 122 atoms): 42 to 64 s each on 16 vCPUs (AMD EPYC, Intel Xeon).", "RPBE single point in our DFT code, with a search for lower electronic states, 2 runs (120 to 122 atoms): 30 to 51 s each on 16 vCPUs (AMD EPYC).", "HSE06-D3(BJ) single point in our DFT code, with a search for lower electronic states (120 atoms): 12 s on one H200.", "ωB97M-V single point in our DFT code, with a search for lower electronic states (120 atoms): 27 s on one H200.", "search for a molecule's low forms with the learned potential OrbMol-v2, 2 runs (4 to 6 atoms): 20 to 24 s each on 8 vCPUs (AMD EPYC).", "r²SCAN+rVV10 relaxation of a molecule in our DFT code, with the learned potential OrbMol-v2 choosing the steps, 2 runs (4 to 6 atoms): 19 to 29 s each on 16 vCPUs (AMD EPYC).", "r²SCAN+rVV10 single point of a molecule in our DFT code, with a search for lower electronic states, 2 runs (4 to 6 atoms): 33 to 67 s each on 8 vCPUs (AMD EPYC).", "rev-vdW-DF2 single point of a molecule in our DFT code, with a search for lower electronic states, 2 runs (4 to 6 atoms): 19 to 49 s each on 8 vCPUs (AMD EPYC).", "RPBE single point of a molecule in our DFT code, with a search for lower electronic states, 2 runs (4 to 6 atoms): 12 to 21 s each on 8 vCPUs (AMD EPYC).", "HSE06-D3(BJ) single point of a molecule in our DFT code, with a search for lower electronic states (6 atoms): 12 s on one H200.", "ωB97M-V single point of a molecule in our DFT code, with a search for lower electronic states (6 atoms): 22 s on one H200.", "HSE06-D3(BJ) single point in our DFT code, with a search for lower electronic states (122 atoms): 827 s on 16 vCPUs (Intel Xeon).", "ωB97M-V single point in our DFT code, with a search for lower electronic states (122 atoms): 1,020 s on 16 vCPUs (AMD EPYC).", "HSE06-D3(BJ) single point of a molecule in our DFT code, with a search for lower electronic states (4 atoms): 27 s on 8 vCPUs (AMD EPYC).", "ωB97M-V single point of a molecule in our DFT code, with a search for lower electronic states (4 atoms): 56 s on 8 vCPUs (AMD EPYC)."]}